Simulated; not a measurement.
{"formula": "Ba4Ta2O9", "space_group": "P6_3/m", "property": "point defect", "of": {"defect": "La on Ba's site", "site": ["Ba", "2b", 0, 0, 0]}, "method": {"name": "r²SCAN supercell at one k-point, searched from several starting structures in PBEsol, relaxed in VASP, given its energies by single points in our DFT code, corrected for its size, and set against HSE06's band edges", "program": "VASP 6.6.1 for the supercells' structures, with our DFT code for their energies, our DFT code for the band edges and the permittivity, and pydefect 0.10.1 for the correction", "known_error": "Twenty donors' levels were 0.15 eV from measured ones on average, but the seven deeper than 0.1 eV were 0.4 off and the worst 1.4; formation energies were 0.5 eV off for Schottky and Frenkel pairs, nearly all in halides, and a like calculation of neutral oxygen vacancies was 0.8 eV off. All those tests but the oxygen vacancies' had VASP's energies for the supercells, and not our DFT code's. The cells weren't relaxed again in our DFT code, which would usually change the energies only slightly. A capture's relaxation and emission peak are more sensitive to that."}, "notes": ["Where La has a partly filled d or f shell, its levels are less sure, since r²SCAN misplaces such a shell.", "Each charge's spin was chosen at a k-point that splits degenerate levels, and in PBEsol unless another came close there, so a higher one may be the true one. Only the nearest neighbours are listed, so longer bonds may be left out. In such a compound of Ta, HSE06's gap may be too wide as well as too narrow, and the levels' depths err with it. The edges' error also passes into the formation energies of charged states, and of those with a shallow or localised carrier.", "The remaining notes are on the crystal's structure and ground state.", "In a wide-gap oxide of Ti, V, Nb, Ta, Mo or W, the gap in r²SCAN is typically 0 to 15% below the measured edge of absorption, by our tests."], "caution": "Some of these results are doubtful; see the notes after them.", "values": {"host_band_gap_eV": 5.59, "stable_charges": [1, 0], "further_charges_may_be_stable": true, "transition_levels": [{"charges": "+1/0", "above_valence_band_eV": 4.76, "below_conduction_band_eV": 0.83, "kind": "electron localised at the defect"}], "formation_energy_with_fermi_level_at_valence_band_top_eV": {"+1": -3.56, "0": 1.21}, "formation_energy_with_fermi_level_in_mid_gap_eV": -0.77, "growth_for_these_energies": {"favours_the_defect": "most", "chemical_potentials_from_elements_at_0_K_eV": {"La": -1.94, "Ba": -0.75}, "in_equilibrium_with": ["elemental Ta", "solid Ba₅Ta₄O₁₅ from the Materials Project", "solid Ba₂LaTaO₆ from the Materials Project"]}, "unpaired_electrons": {"+1": 0, "0": 1}, "capture_of_a_carrier": {"charge_before": 0, "captures": "hole", "zero_phonon_line_eV": 4.77, "relaxation_energy_eV": 1.1, "mean_phonon_energy_meV": 64, "huang_rhys_factor": 17.1, "classical_barrier_to_nonradiative_capture_eV": 3.06, "emission_peak_if_radiative_eV": 3.67, "emission_width_at_300_K_eV": 0.68}}, "structure": {"cell": {"a": 6.095, "c": 16.528}, "sites": [["Ba", "2a", 0, 0, 0.25], ["Ba", "2b", 0, 0, 0], ["Ba", "4f", "1/3", "2/3", 0.1336], ["Ta", "4f", "1/3", "2/3", 0.6596], ["O", "6h", 0.4738, 0.046, 0.25], ["O", "12i", 0.1089, 0.3562, 0.6084]], "relaxed_in": "r²SCAN", "starting_structure": "a calculated one from the Materials Project"}, "ground_state": {"method": "r²SCAN", "program": "our DFT code", "energy_above_hull_meV_per_atom": 0, "magnetic_order": "none"}, "notes_on_the_results": {"notes": ["Charges from +1 to −1 were calculated, in a supercell of 90 atoms whose images lie 10.6 Å apart. There, at one mean-value k-point, away from Γ, VASP relaxed 13 defect structures with PBEsol, and then, with r²SCAN, the best at each charge that the defect held. A relaxation stops, often at its first step in the second functional, once it is predicted to gain under 4 meV more in the first or 8 meV in the second, and that gain is counted. One that runs out of steps may have up to 50 meV left. The size correction (after Kumagai and Oba) uses a static permittivity of 13.6 to 18.7 by axis. Of three sites it is on the one that is lowest at a charge of +1, by 0.39 and 0.95 eV in PBEsol. Its other charges were started only there, and on another site its levels may differ.", "Aligned by the mean electrostatic potential, HSE06's valence-band top lies 0.73 eV below r²SCAN's, and its conduction-band bottom 0.30 eV above r²SCAN's, whose gap is 4.55 eV with the supercell's settings. These values leave out spin–orbit coupling, which hardly changes the ground state's gap. Unless it is said below, a deep level stays put while those edges move, so its depth changes by that edge's shift.", "The formation energies and levels are from single points in our DFT code with r²SCAN, at the same k-point, on the structures that VASP relaxed: the perfect cell's and the defect's at charges of +1, 0 and −1, and also as the trapped electron distorts it. The elements' energies are our DFT code's too, as the chemical potentials are. The structures, the spins, the orbitals that decide which states count and the relaxation that follows a capture are VASP's. So are r²SCAN's own gap and band edges above, and the energy by which the perfect crystal traps a carrier, which therefore compares only roughly with the energies here.", "At the level (+1/0) the electron is localised on a pair of Ta that were 2.99 Å apart. Its energy is taken from the orbital that it fills, in the distorted cell with that orbital empty, since r²SCAN would spread it out, and moves with the conduction-band bottom from r²SCAN to HSE06.", "At a charge of +1, it has 6 O at 2.44 Å, where Ba had 6 O at 2.63 Å. At a charge of −1, with two unpaired electrons and 76% of the atoms' spin on four Ta, it has 6 O at 2.39 to 2.50 Å, where Ba had 6 O at 2.63 Å. At a charge of 0 the defect has the localised electron. It is shared by two Ta, which close from 2.99 to 2.79 Å and hold 40% and 28% of its orbital.", "At a charge of 0 the defect can capture a hole from the valence-band top, which frees 4.77 eV. The atoms then move, by 3.1 amu^½ Å in mass-weighted distance, and give 1.10 eV to phonons, so the emission peaks at 3.67 eV. Of that relaxation, 0.22 eV is the correction for the cell's size, mostly for the ions' polarisation beyond it. The motion and its forces are only those within the cell. By the forces that set off that motion, the phonons' mean energy is 64 meV, and so the Huang–Rhys factor is 17. That makes the band 0.62 eV wide at half its height in the cold, and 0.68 eV at 300 K. The two states' parabolas cross 3.1 eV up, which is the classical barrier to capture without light. Any error in HSE06's gap passes into these energies. Stiff modes rule the phonons' mean energy, so the Huang–Rhys factor is a lower bound. The hole is taken from its band's edge, though by this method it first traps itself in this crystal, by 0.89 eV, which would lower the zero-phonon line by as much. In our tests in GaN, this method's emission peaks were 0.15 to 0.9 eV too low.", "At a charge of −1, but for the move of the conduction-band bottom to HSE06's, electrons are bound hardly more deeply than in the perfect crystal, if at all, and may lie on the host. So that charge isn't counted. By this method an electron also traps itself in the perfect crystal, by 0.61 eV, so no more than the rest of its depth binds it to the defect. Whether a charge more negative than 0 is stable isn't known, since that turns on an energy that this method can't give.", "These numbers aren't settled, and are only for information. With the Fermi level at the valence-band top, the formation energy came out at 6.67 eV at a charge of −1. Counted from the valence-band top, the runs put the level (0/−1) at 5.47 eV.", "O₂ is taken as no richer than at 1000 K and 1 bar, and all else is at 0 K. With the Fermi level less than 3.56 eV above the valence-band top its energy is below zero, so it would form until it had pushed the Fermi level back.", "The remaining notes are on the crystal's structure and ground state.", "The crystal's relaxation began in space group P2_1/c with 60 atoms in the primitive cell, and ended within 0.03 Å of the higher symmetry of space group P6_3/m."]}, "run_times": {"this_property": ["Our DFT code, HSE06 single point with band energies (30 atoms, 18 k-points, bands at 1 k-point): 2.2 min on 16 vCPUs (AMD EPYC).", "Our DFT code, r²SCAN single point with band energies, 2 runs (30 atoms, 50 k-points): 20 s (bands at 4 k-points) and 70 s (bands at 13 k-points) on 4 vCPUs.", "Our DFT code, r²SCAN DFPT Γ-point phonons, permittivity and Born charges with their ground state (30 atoms, 32 k-points, further k-points of its own for the field's response): 2.1 min on 16 vCPUs (AMD EPYC).", "pydefect, finite-size charge corrections, 20 runs: 2 to 4 s each on 4 vCPUs (AMD EPYC), summing to 61 s.", "Our DFT code, r²SCAN single point, 5 runs (90 atoms, 1 k-point): from 34 s (charged cell) to 73 s (spin-polarised, charged cell) on 4 vCPUs (Intel Xeon), summing to 4.3 min.", "Its runs, timed or not, include those on the perfect crystal, and any on an element, but not those behind its hull of competing phases."]}}